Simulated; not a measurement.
{"formula": "Cs3Rb2OsO6", "space_group": "C2/m", "property": "magnetic ground state among collinear orders", "method": {"name": "r²SCAN", "program": "dft", "known_error": "On insulators without a U in our tests, it told rightly whether a magnet has a net moment or is an antiferromagnet in 124 of 135, missed measured ordered moments by 0.4 μB on average, and gave an order to 9 of 22 that really have none. Its competing phases and elements may have used any of our builds. Put on one zero, their energies agreed within 0.13 meV per atom in nine of ten, but about one magnetic run in fifty ended in another state."}, "notes": ["The moments are spins alone, and a site's is that within a sphere whose radius is about 0.4 of its atom's shortest bond. That holds only a third to three quarters of a 4d or 5d ion's spin.", "A label such as O1 counts that element's sites, in the structure's order.", "The values with spin–orbit coupling rest on a further run, with no atom moved and the spins started along c. All the others leave it out.", "The magnetic orders were compared without spin–orbit coupling, which is strong on Os, and can change which is lowest."], "caution": "Some of these results are doubtful; see the notes after them.", "structure": {"cell": {"a": 6.722, "b": 11.611, "c": 6.688, "beta": 109.36}, "sites": [["Cs", "2a", 0, 0, 0], ["Cs", "4g", 0, 0.3322, 0], ["Rb", "4h", 0, 0.1666, 0.5], ["Os", "2d", 0, 0.5, 0.5], ["O", "4i", 0.3273, 0, 0.6816], ["O", "8j", 0.1744, 0.3845, 0.6713]], "relaxed_in": "r²SCAN", "starting_structure": "a calculated one from the Alexandria database"}, "values": {"magnetic_order": "ferromagnetic", "kind_of_order_is_decided_in_this_method": false, "net_moment_μB_per_formula_unit": 1.0, "magnetisation_T": 0.047, "site_moments_μB": {"Os": 0.41, "O1": 0.08, "O2": [0.08, -0.02]}, "with_spin_orbit": {"sizes_of_spin_moments_μB": {"Os": 0.38}, "net_spin_moment_μB_per_formula_unit": 0.93}, "without_it_on_the_same_k_points": {"sizes_of_spin_moments_μB": {"Os": 0.41}, "net_spin_moment_μB_per_formula_unit": 1.0}, "list_of_orders_from_another_structure_or_filling": [{"order": "spins opposed in all of the Os–Os pairs at 6.68 Å and 2/3 at 6.72 Å", "energy_meV_per_magnetic_atom": -0.7}, {"order": "parallel spins", "energy_meV_per_magnetic_atom": 0}, {"order": "spins opposed in none of the Os–Os pairs at 6.68 Å and 2/3 at 6.72 Å", "energy_meV_per_magnetic_atom": 0.3}, {"order": "spins opposed in all of the Os–Os pairs at 6.68 Å and none at 6.72 Å", "energy_meV_per_magnetic_atom": 1.6}]}, "ground_state": {"method": "r²SCAN", "program": "dft", "energy_above_hull_meV_per_atom": 6}, "notes_on_the_results": {"notes": ["By their coarse meshes of k-points, the list's energies can be several meV off.", "The runs in the list of orders had another structure, spin state or filling of the orbitals than the ground state, so their energies don't measure the coupling of its spins.", "The magnetic order is undecided, since an order that lay near or below parallel spins in rougher runs has no final run on this structure. The values are for the lowest that has one.", "This is the lowest state found from seven collinear starts. The list's distances and energies, per Os, are from rougher runs with fewer k-points, on the structure to which parallel spins first relaxed. With the two compared states relaxed and with the full k-points, the best other state lies 5.5 meV per Os higher. The list leaves out the state without moments, which lies at +129.", "Parallel spins gain 24 meV per Os by a distortion that changes the crystal's symmetry, to which an opposed order led.", "A distortion to a lower symmetry strains the crystal by up to 0.4% and shifts atoms by up to 0.02 Å, which is averaged out in the structure that is given. Before that averaging, Os has 6 O (2 at 1.87, 2 at 1.93 and 2 at 1.94 Å).", "Another order, which lay 0.3 meV per Os above parallel spins in the rougher runs, has no final run on this state's structure. So their lead may be smaller.", "Without a U, the gap in r²SCAN of a compound with moments on an open d shell can be several times too narrow."]}}